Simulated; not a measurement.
{"formula": "V5MoAl2", "space_group": "P-4m2", "property": "magnetic moments under pressure", "method": {"name": "r²SCAN, from cells of slightly less and more volume with the shape and atoms relaxed, at 0 K", "program": "dft", "known_error": "In our tests of r²SCAN on three strongly magnetic metals, the net moment's fall with pressure was within 12% of the measured one in two of them, but three times too small in YFe₂, and in 29 crystals whose d ln m/d ln V was 1 or more, another meta-GGA found no magnetic order in half, and typically differed by a factor of two in the rest."}, "notes": ["The remaining notes are on the crystal's structure and ground state.", "r²SCAN can give a metal moments that are too large, or that the real one lacks, and can choose the wrong order."], "caution": "The crystal's structure or ground state is in some doubt; see the notes after the results.", "structure": {"cell": {"a": 4.817, "c": 4.808}, "sites": [["V", "1a", 0, 0, 0], ["V", "4k", 0.2535, 0.5, 0.2538], ["Mo", "1d", 0, 0, 0.5], ["Al", "2g", 0, 0.5, 0.7535]], "relaxed_in": "r²SCAN", "starting_structure": "a calculated one from the Open Quantum Materials Database"}, "values": {"log_moment_slope_with_log_volume": 2.05, "hydrostatic_bulk_modulus_GPa": 177}, "ground_state": {"method": "r²SCAN", "program": "dft", "energy_above_hull_meV_per_atom": 75, "magnetic_order": "ferromagnetic", "kind_of_order_is_decided_in_this_method": false}, "notes_on_the_results": {"notes": ["With 2% less and more volume (steps of 0.02 in ln V), and the shape and atoms relaxed, in the same magnetic order, the pressure changes by +3.70 and −3.39 GPa, which is a bulk modulus of 177 GPa. Each 1% of volume changes a by 0.34% and c by 0.32%.", "The integral of the spin density's size, which is 0.37 μB per atom, changes by −3.76% when squeezed and by +4.43% when stretched, so d ln m/d ln V is 2.05. The net moment changes by −0.060 and +0.063 μB per formula unit.", "The remaining notes are on the crystal's structure and ground state.", "The magnetic order is undecided, since the lowest states are too close to rank with confidence."]}, "run_times": {"this_property": ["r²SCAN relaxation in a fixed cell, 5 runs (8 atoms, 768 k-points, spin-polarised): from 20 s (2 steps) to 67 s (5 steps) on 16 vCPUs, summing to 3.1 min."]}}